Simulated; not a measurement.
{"formula": "LuOI", "space_group": "P4/nmm", "property": "one free layer's structure and bands, and the energy to peel it off the crystal", "method": {"name": "r²SCAN+rVV10, with HSE06 for the gap that is marked so", "program": "dft", "known_error": "In our tests its exfoliation energies lay within the wide scatter of measurements for three crystals and 35% under the one measurement for a fourth, the gaps of 11 monolayers were on average a fifth narrower than tunnelling spectra give on a substrate (which itself narrows them), and the ionisation energies of three dichalcogenides were within 0.15 eV of the usual values on a substrate, so that with the narrow gaps their affinities came out 0.4 to 0.6 eV too large, while wide-gap BN's ionisation energy was 1.5 eV too small. Those tests were all without HSE06."}, "notes": ["The layer's other figures leave out spin–orbit coupling.", "The shortest contact between the crystal's layers is I–I.", "The layer was relaxed with about 14 Å of vacuum between its images, keeping its symmetry, and wasn't tested for distortions or unstable vibrations. Its cell is converged to about 0.3% by its stress, with any steps made between relaxations in fixed cells.", "The space group and the ground state are the bulk crystal's, as are the sizes of the errors in the later notes, though their warnings about the method hold for the layer too.", "The remaining notes are on the crystal's structure and ground state.", "The gap in r²SCAN+rVV10 is typically 20 to 30% too narrow, by our tests.", "With spin–orbit coupling a gap in r²SCAN+rVV10 is usually too narrow, so it needn't be nearer the real one than the gap without."], "caution": "Some of these results are doubtful; see the notes after them.", "values": {"exfoliation_energy_meV_per_Å2": 16.9, "exfoliation_energy_meV_per_atom": 42, "layer_band_gap_eV": 3.69, "layer_gap_is_direct": false, "layer_least_direct_gap_eV": 4.28, "layer_valence_top_at": "a point 0.9 of the way from Γ to X", "layer_conduction_bottom_at": "M", "layer_band_gap_hse06_eV": 4.24, "layer_band_gap_with_spin_orbit_eV": 3.61, "layer_ionisation_energy_eV": 6.41, "layer_electron_affinity_eV": 2.72, "layer_magnetic_order": "none", "layer_thickness_between_outermost_nuclei_Å": 5.9, "layer_strain_when_freed_percent": 0.0, "layer_spacing_in_the_crystal_Å": 9.16, "shortest_contact_between_layers_Å": 4.26}, "structure": {"free_layer": {"layer_group_in_its_standard_setting": "p4/nmm", "cell": {"a": 3.842, "b": 3.842, "gamma": 90.0}, "columns": ["element", "x", "y", "height_Å"], "atoms": [["Lu", 0.5, 0.5, -1.063], ["Lu", 0.0, 0.0, 1.063], ["O", 0.0, 0.5, 0.0], ["O", 0.5, 0.0, 0.0], ["I", 0.0, 0.0, -2.949], ["I", 0.5, 0.5, 2.949]], "relaxed_in": "r²SCAN+rVV10"}, "bulk_crystal": {"origin_choice": 2, "cell": {"a": 3.842, "c": 9.159}, "sites": [["Lu", "2c", 0.25, 0.25, 0.116], ["O", "2a", 0.75, 0.25, 0], ["I", "2c", 0.25, 0.25, 0.6788]], "relaxed_in": "r²SCAN+rVV10", "starting_structure": "a measured one from the Crystallography Open Database"}}, "ground_state": {"method": "r²SCAN+rVV10", "program": "dft", "energy_above_hull_meV_per_atom": 0, "magnetic_order": "none"}, "notes_on_the_results": {"notes": ["Where the edges lie is less sure than the gap, since other valleys may come close.", "In HSE06, by the DFT code, at the same positions and without spin–orbit coupling, the layer's gap is 4.24 eV, indirect by 0.59 eV. The crystal's gap in HSE06 is 4.20 eV.", "In the DFT code's r²SCAN+rVV10, the layer's gap is 3.61 eV with spin–orbit coupling and 3.69 eV without."]}, "run_times": {"this_property": ["r²SCAN+rVV10 single point, 5 runs (6 atoms): from 6 s (108 k-points) to 10 s (36 k-points, cell with vacuum) on 4 vCPUs (AMD EPYC), summing to 43 s.", "r²SCAN+rVV10 relaxation in a fixed cell, 2 runs (6 atoms, 36 k-points, cell with vacuum): 10 s (4 steps) and 13 s (3 steps) on 4 vCPUs (AMD EPYC).", "r²SCAN+rVV10 single point with band energies, 6 runs (6 atoms, 36 k-points): from 10 s (bands at 14 k-points) to 15 s (bands at 40 k-points, cell with vacuum) on 4 vCPUs (AMD EPYC), summing to 74 s.", "HSE06 single point with band energies, 2 runs (6 atoms): 8 s (36 k-points, bands at 2 k-points) and 13 s (25 k-points, bands at 3 k-points, cell with vacuum) on 16 vCPUs (AMD EPYC).", "r²SCAN+rVV10+SOC single point with band energies (6 atoms, 25 k-points, bands at 12 k-points, cell with vacuum): 10 s on 16 vCPUs (AMD EPYC).", "Together these used 18 vCPU-minutes."]}}